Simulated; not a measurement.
{"formula": "Ba2MnS3", "space_group": "Pnma", "property": "surface energy and band edges", "of": {"face": "(1 0 1)", "termination": "Ba, with 2 S at 1.44 Å and BaS at 2.58 Å beneath it as cut"}, "method": {"name": "r²SCAN+rVV10 on a slab, with HSE06 for the band edges that are marked so", "program": "dft", "known_error": "Magnets with a gap are untested, and on ten faces of other crystals ionisation energies were on average 0.8 eV too low in r²SCAN and 0.4 eV off in HSE06, and up to 1.7 and 1.1 too low."}, "notes": ["Those differ slightly, which adds to the error of any difference between the runs, and can by itself fail a check.", "The slab was started in the crystal's magnetic order, and no other was tried at the face.", "The band edges are the crystal's own, and leave out the face's states in the gap.", "The moments are sizes, for each element's outermost atoms, however deep those lie. Each is within a sphere whose radius is about 0.4 of its atom's shortest bond, so a change in that bond at the face changes the value by that alone.", "The cut isn't flat, but goes round some atoms.", "The cut breaks 14.6 Ba–S (3.16 to 3.29 Å) bonds per nm², for the two new faces together.", "The slab's atoms weren't shaken in DFT, so any distortion that orders the orbitals at the face may have been missed. In our tests with a U on six faces whose ions have a choice of orbitals, shaking lowered two surface energies, by 12 and 23%.", "The slab is bare and stoichiometric. A learned potential (PET-OMat) chose its cut and starting positions, from which r²SCAN+rVV10 relaxed it, with its middle held. A reconstruction may have been missed.", "The remaining notes are on the crystal's structure and ground state.", "Without a U, the gap in r²SCAN+rVV10 of a compound with moments on an open d shell can be several times too narrow.", "r²SCAN+rVV10 can choose the wrong magnetic order, or give one to a crystal that really has none."], "structure": {"cell": {"a": 8.795, "b": 4.295, "c": 17.057}, "sites": [["Ba", "4c", 0.0814, 0.25, 0.2131], ["Ba", "4c", 0.2417, 0.25, 0.9557], ["Mn", "4c", 0.1267, 0.25, 0.6326], ["S", "4c", -0.0053, 0.25, 0.3989], ["S", "4c", 0.1808, 0.25, 0.7709], ["S", "4c", 0.372, 0.25, 0.5723]], "relaxed_in": "r²SCAN+rVV10", "starting_structure": "a measured one from the Crystallography Open Database", "slab": {"atoms": 144, "thickness_A": 23.5, "surface_cell": {"a": 8.59, "b": 19.19, "gamma": 90.0}}}, "values": {"surface_energy_J_per_m2": 0.7, "ionisation_energy_eV": 3.16, "electron_affinity_eV": 1.19, "ionisation_energy_hse06_eV": 3.66, "electron_affinity_hse06_eV": 0.88, "gap_at_face_eV": 1.75, "filled_surface_states_above_valence_top_eV": 0.22, "tensile_surface_stress_averaged_over_directions_N_per_m": -0.2, "outer_atoms_move_out_from_slab_middle_A": {"Ba": -0.35}, "moment_within_spheres_of_topmost_atoms_μB": {"Mn": 4.07}, "their_moment_within_spheres_in_the_crystal_μB": {"Mn": 4.09}}, "ground_state": {"method": "r²SCAN+rVV10", "program": "dft", "energy_above_hull_meV_per_atom": 0, "magnetic_order": "antiferromagnetic"}, "notes_on_the_results": {"notes": ["Another cut of this face gives 0.76 J/m²."]}, "run_times": {"this_property": ["The learned potential PET-OMat, first guess at the structure, which DFT may not use (48 atoms): 7 s on 4 vCPUs (AMD EPYC).", "The learned potential PET-OMat, screening and relaxations of candidate slabs, 4 runs: from 1.7 min (at most 96 atoms, 1 face) to 8.3 min (at most 200 atoms, 8 faces) on 16 vCPUs (AMD EPYC), summing to 18 min.", "r²SCAN+rVV10 single point, 16 runs (spin-polarised): from 25 s (48 atoms, 18 k-points) to 10 min (144 atoms, 6 k-points, cell with vacuum) on 16 vCPUs (AMD EPYC), summing to 40 min.", "r²SCAN+rVV10 relaxation in a fixed cell, 8 runs (spin-polarised, cell with vacuum): from 42 s (48 atoms, 4 k-points, 4 steps) to 5.0 min (144 atoms, 2 k-points, 5 steps) on 16 vCPUs (AMD EPYC), summing to 20 min.", "r²SCAN+rVV10 single point with band energies, 5 runs (spin-polarised): from 24 s (48 atoms, 8 k-points, bands at 1 k-point) to 24 min (144 atoms, 6 k-points, bands at 14 k-points, cell with vacuum) on 16 vCPUs (AMD EPYC), summing to 55 min.", "HSE06 single point (48 atoms, 4 k-points, spin-polarised): 33 s on 32 vCPUs (AMD EPYC).", "HSE06 single point, 4 runs (spin-polarised, cell with vacuum): from 33 min (48 atoms, 4 k-points) to 2.7 h (96 atoms, 2 k-points) on 32 vCPUs, summing to 7.9 h.", "Together these used 287 vCPU-hours.", "These runs were for 4 cuts of its faces together."]}}